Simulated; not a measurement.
{"formula": "YCoC", "space_group": "P4_2/mmc", "property": "surface energy and work function", "of": {"face": "(1 0 1)", "termination": "half a plane of Co, with Y at 0.80 Å beneath it as cut"}, "method": {"name": "r²SCAN on a slab", "program": "dft", "known_error": "In our r²SCAN tests on four faces of Fe and Ni, work functions were 0.25 to 1.0 eV too low, and Fe's mean surface energy matched measurement; other magnets' are untested."}, "notes": ["The slab was started in the crystal's magnetic order, and no other was tried at the face.", "The surface stress is rough: in our test on one face of a metal, it went from 0.8 to 1.9 N/m with the mesh and the thickness.", "The moments are sizes, for each element's outermost atoms, however deep those lie. Each is within a sphere whose radius is about 0.4 of its atom's shortest bond, so a change in that bond at the face changes the value by that alone.", "The cut leaves half of one plane on each side, and a face that ends in a whole plane can have very different values.", "The slab is bare and stoichiometric. A learned potential (PET-OMat) chose its cut and starting positions, from which r²SCAN relaxed it. A reconstruction may have been missed, and no other thickness was tried.", "The remaining notes are on the crystal's structure and ground state.", "r²SCAN can give a metal moments that are too large, or that the real one lacks, and can choose the wrong order."], "caution": "Some of these results are doubtful; see the notes after them.", "structure": {"cell": {"a": 3.632, "c": 6.946}, "sites": [["Y", "2e", 0, 0, 0.25], ["Co", "2b", 0.5, 0.5, 0], ["C", "2c", 0, 0.5, 0]], "relaxed_in": "r²SCAN", "starting_structure": "a calculated one from the Materials Project", "slab": {"atoms": 96, "thickness_A": 12.9, "surface_cell": {"a": 8.64, "b": 13.42, "gamma": 79.1}}}, "values": {"surface_energy_J_per_m2": 1.86, "work_function_eV": 2.96, "tensile_surface_stress_averaged_over_directions_N_per_m": 2.0, "outer_atoms_move_out_from_slab_middle_A": {"Co": {"least": -0.64, "greatest": -0.52}}, "moment_within_spheres_of_topmost_atoms_μB": {"Co": 1.64}, "their_moment_within_spheres_in_the_crystal_μB": {"Co": 1.34}}, "ground_state": {"method": "r²SCAN", "program": "dft", "energy_above_hull_meV_per_atom": 0, "magnetic_order": "antiferromagnetic"}, "notes_on_the_results": {"notes": ["Relaxing moves Co atoms by up to 1.2 Å, so the values are of a face that has rearranged, and may no longer end as it was cut.", "The cut breaks 28.1 Y–Co (3.10 Å), 10.5 Y–Y (3.47 to 3.63 Å), 7.0 Y–C (2.51 Å) and 3.5 Co–C (1.82 Å) bonds per nm², for the two new faces together.", "Another cut of this face gives 1.92 J/m², as the mean of its two sides."]}, "run_times": {"this_property": ["The learned potential PET-OMat, first guess at the structure, which DFT may not use (24 atoms): 10 s on 4 vCPUs (Intel Xeon).", "The learned potential PET-OMat, screening and relaxations of candidate slabs, 4 runs: from 74 s (at most 96 atoms, 1 face) to 6.0 min (at most 96 atoms, 7 faces) on 16 vCPUs (AMD EPYC), summing to 12 min.", "r²SCAN relaxation in a fixed cell, 6 runs (spin-polarised, cell with vacuum): from 86 s (48 atoms, 25 k-points, 5 steps) to 10 min (96 atoms, 15 k-points, 9 steps) on 16 vCPUs (AMD EPYC), summing to 25 min.", "r²SCAN single point, 10 runs (spin-polarised): from 2.1 min (24 atoms, 640 k-points) to 11 min (96 atoms, 35 k-points, cell with vacuum) on 16 vCPUs (AMD EPYC), summing to 48 min.", "Together these used 23 vCPU-hours.", "These runs were for 6 cuts of its faces together."]}}